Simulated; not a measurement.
{"formula": "CaSbS3", "space_group": "Pnma", "property": "relaxed structure and formation energy", "method": {"name": "r²SCAN", "program": "dft", "known_error": "On compounds other than oxides and halides in our tests, it missed measured formation enthalpies by 0.06 eV per atom and volumes by 1.6% on average. Its competing phases and elements may have used any of our builds. Put on one zero, their energies agreed within 0.13 meV per atom in nine of ten, but about one magnetic run in fifty ended in another state."}, "notes": ["A learned potential took the relaxation's first steps, and DFT finished it. No distortion of lower symmetry was looked for, except any that an order of spins or orbitals brings, so the crystal may be unstable against one.", "The values with spin–orbit coupling rest on a further run, with no atom moved. All the others leave it out.", "The hull is built from a list of measured and predicted phases of these elements, in the same method. Most of those were relaxed by a learned potential and then loosely by DFT, which in a few left the potential's cell as it was.", "The states at the Fermi level are averaged over about 0.1 eV.", "A label such as S1 counts that element's sites, in the structure's order.", "The formation energy is relative to fcc Ca, rhombohedral Sb and orthorhombic S₈.", "Our list of phases has no other structure of this formula, so none was compared."], "structure": {"cell": {"a": 7.763, "b": 3.983, "c": 14.211}, "sites": [["Ca", "4c", 0.0858, 0.25, 0.1803], ["Sb", "4c", 0.3311, 0.25, 0.935], ["S", "4c", 0.19, 0.25, 0.779], ["S", "4c", 0.3618, 0.25, 0.4971], ["S", "4c", 0.4608, 0.25, 0.117]], "relaxed_in": "r²SCAN", "before_relaxation": {"source": "a calculated one from the Alexandria database", "space_group": "Pnma", "cell": {"a": 7.7, "b": 4.025, "c": 14.414}, "sites": [["Ca", "4c", 0.0842, 0.25, 0.1838], ["Sb", "4c", 0.3288, 0.25, 0.9344], ["S", "4c", 0.1901, 0.25, 0.7768], ["S", "4c", 0.3691, 0.25, 0.4937], ["S", "4c", 0.4586, 0.25, 0.1152]]}}, "values": {"formation_energy_eV_per_atom": -1.039, "energy_above_hull_meV_per_atom": 104, "cohesive_energy_eV_per_atom": 3.74, "band_gap_eV": 0.0, "states_at_fermi_level_per_eV_per_atom": 0.21, "unenhanced_sommerfeld_coefficient_mJ_per_K2_per_mol_of_atoms": 0.5, "density_g_per_cm3": 3.9, "volume_Å3_per_atom": 21.97, "magnetic_order": "none", "formation_energy_with_spin_orbit_eV_per_atom": -1.033, "band_gap_with_spin_orbit_eV": 0.0, "states_at_fermi_level_with_spin_orbit_per_eV_per_atom": 0.21, "dimensions_of_bonding": 3, "is_polar": false, "nearest_neighbours_Å": {"Sb–S": 2.47, "Ca–S": 2.98}, "neighbours": {"Ca": "9 S at 2.98 to 3.30 Å", "Sb": "6 S at 2.47 to 2.78 Å [SbS₆ octahedron, uneven bonds, angles 83 to 98°]", "S1": "1 Sb at 2.47 Å and 4 Ca (2 at 2.98 and 2 at 2.99 Å)", "S2": "2 Sb at 2.64 Å (98° apart) and 3 Ca (1 at 3.06 and 2 at 3.30 Å)", "S3": "3 Sb (2 at 2.67 and 1 at 2.78 Å) and 2 Ca at 3.04 and 3.05 Å"}, "shortest_distances_of_other_pairs_Å": {"Sb–Sb": 3.78, "Ca–Sb": 3.97, "Ca–Ca": 3.98}, "lowest_mixture_of_other_formulas": [{"formula": "Ca2Sb2S5", "space_group": "P2_1/c", "share_of_atoms": 0.9, "formation_energy_eV_per_atom": -1.27, "structure_is_from": "the Materials Project"}, {"formula": "S", "share_of_atoms": 0.1}], "energy_above_that_mixture_meV_per_atom": 104}, "notes_on_the_results": {"notes": ["Through its 9 S, Ca shares faces with 4 Ca and 1 Sb, edges with 2 Ca and 4 Sb, and corners with 4 Ca and 5 Sb. Through its 6 S, Sb shares a face with 1 Ca, edges with 4 Ca and 4 Sb, and corners with 5 Ca.", "No moments survive from a start with parallel spins.", "Its electrons could fill whole bands, but these overlap the next by at least 1.35 eV."]}, "run_times": {"relaxation_and_ground_state": ["The learned potential PET-MAD, first guess at the structure, which DFT may not use (20 atoms): 15 s on 4 vCPUs (AMD EPYC).", "r²SCAN single point, 2 runs (20 atoms): 26 s (80 k-points, light settings) and 55 s (24 k-points, spin-polarised) on 4 vCPUs (Intel Xeon).", "r²SCAN single point, 2 runs (20 atoms): 15 s (240 k-points) and 21 s (80 k-points, spin-polarised, light settings) on 16 vCPUs (Intel Xeon).", "r²SCAN relaxation, 2 runs (20 atoms): 22 s (240 k-points, 5 steps) and 25 s (84 k-points, 8 steps) on 16 vCPUs (Intel Xeon).", "r²SCAN single point with band energies (20 atoms, 112 k-points, bands at 124 k-points): 24 s on 16 vCPUs (Intel Xeon).", "r²SCAN single point with density of states (20 atoms, 40 k-points, 320-point k-mesh for the density of states): 20 s on 16 vCPUs (Intel Xeon).", "r²SCAN+SOC single point with density of states (20 atoms, 40 k-points, 320-point k-mesh for the density of states): 59 s on 16 vCPUs (Intel Xeon).", "Together these used 56 vCPU-minutes."]}}